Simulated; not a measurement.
{"formula": "Ra2MgF6", "space_group": "I4/mmm", "property": "spin–orbit splittings at the band edges", "method": {"name": "r²SCAN with spin–orbit coupling", "program": "dft", "known_error": "In our tests on 11 semiconductors with no atom heavier than tellurium, r²SCAN's split-off energies were typically 5% under the measured ones (in Carrier and Wei, arXiv:cond-mat/0403409), while its gaps are usually too narrow, and its spin splittings have had only one test against measurement (Sakano et al., arXiv:1205.3005)."}, "notes": ["The bands, and so the gap, were made self-consistent with spin–orbit coupling, with no atom moved.", "The crystal has an inversion, which with time reversal keeps every level twofold, so no band's spins are split.", "The remaining notes are on the crystal's structure and ground state.", "Nearly all the compounds of Ra from which the hull is built are copies of like elements' compounds, so a missing competing phase is likelier than usual.", "The gap of a halide in r²SCAN is typically 25 to 35% too narrow, by our tests."], "structure": {"cell": {"a": 4.111, "c": 16.788}, "sites": [["Ra", "4e", 0, 0, 0.3517], ["Mg", "2a", 0, 0, 0], ["F", "4c", 0, 0.5, 0], ["F", "4d", 0, 0.5, 0.25], ["F", "4e", 0, 0, 0.1145]], "relaxed_in": "r²SCAN", "starting_structure": "a guess, made by putting other elements into another crystal's structure, with its cell estimated from like compounds, by learned potentials and a fit to DFT's volumes"}, "values": {"r²SCAN_gap_without_the_coupling_eV": 7.37, "r²SCAN_gap_with_the_coupling_eV": 7.29, "valence_top_at": "Γ", "conduction_bottom_at": "Γ", "valence_spin_splitting_meV": 0, "valence_spin_splitting_coefficient_α_eV_Å": 0, "conduction_spin_splitting_meV": 0, "conduction_spin_splitting_coefficient_α_eV_Å": 0}, "ground_state": {"method": "r²SCAN", "program": "dft", "energy_above_hull_meV_per_atom": 0, "magnetic_order": "none"}, "notes_on_the_results": {"notes": ["Without the coupling, neither edge is a threefold level that lies clear of the other bands, so no split-off energy is given."]}, "run_times": {"this_property": ["r²SCAN+SOC single point with band energies (9 atoms, 64 k-points, with a search for the band edges over many further k-points): 32 s on 16 vCPUs (AMD EPYC)."]}}